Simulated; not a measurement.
{"material": "amorphous La₀.₇Al₀.₃O₁.₅ on monolayer WS₂", "family": "amorphous insulators on monolayer channels", "design": {"channel": "WS2", "host": "La", "guest": "Al", "share": 0.3, "nitrogen": 0}, "what": "one cell of amorphous La₀.₇Al₀.₃O₁.₅", "formula": "Al12La28O60", "method": "Quenched from the melt with the learned potential PET-MAD, which also gave the vibrations, and relaxed with its cell in r²SCAN (our DFT code). The gap with vibrations is from one snapshot, so its difference from the gap at rest is noisy. A gap is at Γ. It passes over one filled level for every 20 anions, and up to as many empty ones that are spread over fewer than ten atoms. The optical permittivity is from r²SCAN in VASP.", "check_against_measurements": {"summary": "This method failed its check, against 20 barriers for holes by photoemission on MoS₂ and WS₂ of one or more layers. A change of insulator was 1.31 eV off (root mean square), where 0.5 was allowed and predicting no change gives 1.28. The values were 1.0 eV off, and the worst, one each of TiO₂ and ZnO, 2.5 eV. Three changes of channel on silica were 0.95 eV off, against 0.57. Six conduction edges by internal photoemission were from 0.4 eV too low to 1.4 eV too high. These figures are from before hydrogen was tethered to the anions in the melt. The channel's gap, which the barrier for electrons subtracts, is unchecked, as are the density, the permittivity and the bonds.", "properties": {}}, "caveats": ["By our own rule, a cell is partly crystallised if its cations' strongest Bragg peak is over half a perfect crystal's. Glassy ones have 0.15 to 0.4 of it, and some lie between.", "The hybrid's gaps of these glasses can miss those of real films by about 2 eV either way. Silica's is 9.9 eV against a measured 8.9 (Afanas'ev and Stesmans, 2000)."], "quench_ps": 13.8, "partly_crystallised": false, "density_g_cm3": 5.345, "optical_permittivity_zz": 3.713, "gap_ev": {"r2scan": 3.955, "hse06": 4.94, "dielectric_dependent_pbe0": 5.85, "dielectric_dependent_pbe0_with_vibrations": 5.602}, "cations": {"Al": {"anions_around": 4.0, "median_bond_angstrom": 1.768}, "La": {"anions_around": 6.643, "median_bond_angstrom": 2.479}}, "largest_force_left_ev_angstrom": 0.051, "structure_from_learned_potential": {"lattice_angstrom": [[11.699, 0.0, 0.0], [0.0, 11.699, 0.0], [0.0, 0.0, 11.699]], "sites_fractional": [["La", 0.7987, 0.7193, 0.7221], ["La", 0.6057, 0.5736, 0.546], ["O", 0.9062, 0.8716, 0.1128], ["Al", 0.7017, 0.9962, 0.7803], ["Al", 0.7974, 0.96, 0.1617], ["O", 0.0989, 0.7827, 0.3357], ["La", 0.9258, 0.1165, 0.6708], ["Al", 0.4507, 0.1466, 0.8607], ["O", 0.0376, 0.9504, 0.7322], ["O", 0.565, 0.8709, 0.3693], ["La", 0.8544, 0.4988, 0.9557], ["O", 0.4971, 0.2803, 0.9094], ["La", 0.3408, 0.7303, 0.8214], ["Al", 0.8843, 0.219, 0.1342], ["O", 0.5461, 0.3504, 0.2286], ["O", 0.5369, 0.2445, 0.4312], ["O", 0.2071, 0.7005, 0.9755], ["La", 0.4105, 0.285, 0.0929], ["O", 0.8241, 0.0634, 0.8407], ["O", 0.4428, 0.4951, 0.4035], ["La", 0.4456, 0.8585, 0.5385], ["La", 0.8715, 0.4201, 0.3997], ["La", 0.6474, 0.1534, 0.274], ["O", 0.4586, 0.048, 0.5333], ["O", 0.777, 0.6497, 0.0721], ["O", 0.7981, 0.5179, 0.6058], ["O", 0.4332, 0.6536, 0.6508], ["O", 0.0016, 0.5755, 0.4094], ["La", 0.9558, 0.905, 0.9148], ["O", 0.3067, 0.4342, 0.1805], ["La", 0.2191, 0.0414, 0.787], ["O", 0.0263, 0.1959, 0.1708], ["Al", 0.5401, 0.3815, 0.3745], ["O", 0.0819, 0.1837, 0.7745], ["Al", 0.6259, 0.7918, 0.2588], ["La", 0.5543, 0.1964, 0.6254], ["La", 0.6228, 0.7363, 0.9783], ["La", 0.1009, 0.8652, 0.5668], ["O", 0.2797, 0.9091, 0.4353], ["La", 0.7058, 0.2145, 0.9469], ["O", 0.5824, 0.0779, 0.8262], ["O", 0.891, 0.4947, 0.2016], ["La", 0.6719, 0.5109, 0.1826], ["La", 0.7756, 0.8862, 0.4746], ["Al", 0.1054, 0.6207, 0.9022], ["La", 0.3207, 0.1182, 0.4114], ["O", 0.1448, 0.1631, 0.5036], ["O", 0.5716, 0.1432, 0.0985], ["O", 0.9781, 0.6865, 0.8493], ["O", 0.0442, 0.3247, 0.3692], ["O", 0.3013, 0.8556, 0.1906], ["O", 0.718, 0.0201, 0.632], ["O", 0.8872, 0.3064, 0.0148], ["O", 0.5471, 0.6862, 0.1822], ["O", 0.8065, 0.0956, 0.0954], ["O", 0.9339, 0.7537, 0.5812], ["O", 0.3557, 0.1278, 0.2129], ["La", 0.455, 0.9714, 0.105], ["Al", 0.8211, 0.384, 0.6801], ["O", 0.6581, 0.7579, 0.5842], ["O", 0.1842, 0.5638, 0.7817], ["La", 0.3427, 0.6692, 0.1186], ["O", 0.5012, 0.4156, 0.6382], ["O", 0.7539, 0.7322, 0.3161], ["O", 0.2882, 0.8756, 0.6921], ["O", 0.0633, 0.5025, 0.9875], ["La", 0.3208, 0.4999, 0.5967], ["La", 0.9882, 0.119, 0.3622], ["O", 0.3586, 0.084, 0.9606], ["O", 0.9368, 0.4266, 0.7718], ["O", 0.1378, 0.4004, 0.6064], ["O", 0.8683, 0.2912, 0.5695], ["O", 0.7998, 0.0047, 0.3075], ["O", 0.6593, 0.8929, 0.1442], ["O", 0.6693, 0.4586, 0.3902], ["O", 0.7148, 0.8581, 0.8383], ["O", 0.1975, 0.2838, 0.0226], ["O", 0.4561, 0.5963, 0.9483], ["Al", 0.2078, 0.8841, 0.3042], ["La", 0.0194, 0.5692, 0.6308], ["O", 0.3794, 0.1687, 0.7323], ["O", 0.6993, 0.5976, 0.8372], ["O", 0.7107, 0.32, 0.7599], ["O", 0.439, 0.8257, 0.9759], ["La", 0.0949, 0.3925, 0.1573], ["O", 0.1798, 0.6596, 0.5408], ["La", 0.5544, 0.4595, 0.839], ["Al", 0.3156, 0.464, 0.3256], ["La", 0.9182, 0.6955, 0.2189], ["Al", 0.1314, 0.649, 0.3985], ["O", 0.6713, 0.4182, 0.0083], ["O", 0.1238, 0.9776, 0.9542], ["O", 0.2721, 0.3538, 0.4199], ["O", 0.8153, 0.2573, 0.2653], ["Al", 0.1401, 0.3126, 0.4843], ["O", 0.9486, 0.9922, 0.5083], ["O", 0.1428, 0.0193, 0.2867], ["La", 0.1201, 0.3533, 0.8382], ["La", 0.1795, 0.0897, 0.0978], ["O", 0.2366, 0.5901, 0.3133]]}, "structure_after_r2scan": {"lattice_angstrom": [[11.527, 0.088, 0.041], [0.088, 11.749, 0.162], [0.041, 0.162, 11.87]], "sites_fractional": [["La", 0.7944, 0.725, 0.7231], ["La", 0.6085, 0.5736, 0.5427], ["O", 0.9073, 0.8701, 0.1111], ["Al", 0.7034, 0.9992, 0.784], ["Al", 0.7993, 0.9605, 0.1622], ["O", 0.0957, 0.7832, 0.3356], ["La", 0.9303, 0.1164, 0.6701], ["Al", 0.4502, 0.1528, 0.8625], ["O", 0.0422, 0.9497, 0.7324], ["O", 0.5606, 0.8714, 0.3662], ["La", 0.8528, 0.4984, 0.951], ["O", 0.4937, 0.285, 0.9089], ["La", 0.3428, 0.7265, 0.8201], ["Al", 0.8839, 0.2214, 0.1359], ["O", 0.5426, 0.3494, 0.2345], ["O", 0.5411, 0.2406, 0.4333], ["O", 0.2022, 0.701, 0.9681], ["La", 0.4121, 0.2886, 0.0931], ["O", 0.8274, 0.0641, 0.8408], ["O", 0.4387, 0.4942, 0.4033], ["La", 0.4477, 0.8572, 0.5387], ["La", 0.8727, 0.42, 0.4035], ["La", 0.6442, 0.153, 0.2734], ["O", 0.4534, 0.047, 0.5375], ["O", 0.7802, 0.6455, 0.0718], ["O", 0.797, 0.5187, 0.6084], ["O", 0.4353, 0.6462, 0.6564], ["O", 0.9947, 0.5786, 0.4166], ["La", 0.958, 0.9021, 0.914], ["O", 0.3109, 0.4444, 0.1755], ["La", 0.2236, 0.0389, 0.7877], ["O", 0.0278, 0.2008, 0.1734], ["Al", 0.5392, 0.3794, 0.3784], ["O", 0.0863, 0.185, 0.7737], ["Al", 0.6245, 0.7918, 0.2599], ["La", 0.5526, 0.1918, 0.6252], ["La", 0.624, 0.7356, 0.9816], ["La", 0.1047, 0.8659, 0.5675], ["O", 0.2795, 0.9046, 0.4328], ["La", 0.7083, 0.2149, 0.9472], ["O", 0.5835, 0.0824, 0.8294], ["O", 0.897, 0.4926, 0.2069], ["La", 0.6719, 0.5055, 0.1823], ["La", 0.7787, 0.8858, 0.4742], ["Al", 0.1047, 0.6172, 0.8977], ["La", 0.32, 0.1148, 0.4065], ["O", 0.1446, 0.1607, 0.5036], ["O", 0.5733, 0.1449, 0.0975], ["O", 0.975, 0.6833, 0.8446], ["O", 0.0436, 0.3237, 0.3695], ["O", 0.2982, 0.8557, 0.1887], ["O", 0.7174, 0.0193, 0.6367], ["O", 0.8863, 0.3077, 0.0154], ["O", 0.5472, 0.6871, 0.1842], ["O", 0.8111, 0.0972, 0.0976], ["O", 0.9321, 0.7582, 0.5828], ["O", 0.3575, 0.1268, 0.2103], ["La", 0.4553, 0.9709, 0.1024], ["Al", 0.8222, 0.385, 0.6833], ["O", 0.6543, 0.7594, 0.5819], ["O", 0.1853, 0.5591, 0.7804], ["La", 0.341, 0.6717, 0.1138], ["O", 0.5064, 0.4133, 0.6335], ["O", 0.7547, 0.7328, 0.3177], ["O", 0.2894, 0.8729, 0.6904], ["O", 0.0625, 0.5011, 0.9858], ["La", 0.3216, 0.4993, 0.5919], ["La", 0.9873, 0.1203, 0.3614], ["O", 0.3583, 0.0854, 0.9599], ["O", 0.9403, 0.426, 0.7704], ["O", 0.1398, 0.4012, 0.5959], ["O", 0.8637, 0.2915, 0.5753], ["O", 0.8016, 0.0015, 0.3061], ["O", 0.6598, 0.8937, 0.1452], ["O", 0.6681, 0.4577, 0.3901], ["O", 0.7177, 0.8608, 0.843], ["O", 0.2009, 0.2858, 0.025], ["O", 0.4557, 0.5973, 0.9492], ["Al", 0.2067, 0.8827, 0.3039], ["La", 0.0186, 0.5693, 0.6311], ["O", 0.3786, 0.1745, 0.7356], ["O", 0.6976, 0.6012, 0.8392], ["O", 0.7139, 0.3282, 0.771], ["O", 0.4372, 0.8253, 0.9765], ["La", 0.0951, 0.3953, 0.1581], ["O", 0.1805, 0.6599, 0.5382], ["La", 0.5531, 0.4629, 0.8358], ["Al", 0.3148, 0.4624, 0.3212], ["La", 0.9185, 0.6938, 0.2182], ["Al", 0.1263, 0.6493, 0.4002], ["O", 0.6655, 0.4191, 0.0115], ["O", 0.1218, 0.9827, 0.9542], ["O", 0.2754, 0.3431, 0.4081], ["O", 0.8121, 0.2577, 0.2646], ["Al", 0.1435, 0.31, 0.4806], ["O", 0.9477, 0.995, 0.5095], ["O", 0.1422, 0.0195, 0.287], ["La", 0.1234, 0.3496, 0.8419], ["La", 0.1774, 0.0898, 0.097], ["O", 0.2237, 0.582, 0.3126]]}, "run_times": ["r²SCAN and HSE06 on the channel in our DFT code, 2 runs (3 to 12 atoms): 22 to 28 s each on 16 vCPUs (AMD EPYC, Intel Xeon).", "melt, quench and vibrations of the glass with PET-MAD, 6 runs (100 atoms): 1,392 to 1,941 s each on 4 vCPUs (AMD EPYC).", "r²SCAN relaxation of the glass in our DFT code, 6 runs (100 atoms): 110 to 1,092 s each on 16 vCPUs (AMD EPYC, Intel Xeon).", "levels of the glass in our DFT code, once with HSE06 and twice with dielectric-dependent PBE0, 6 runs (100 atoms): 223 to 820 s each on 16 vCPUs (AMD EPYC, Intel Xeon).", "melt and quench of the film with PET-MAD, 16 runs (122 atoms): 1,803 to 2,709 s each on 4 vCPUs (AMD EPYC).", "relaxation of the sheet on the film with PET-MAD and D3, 16 runs (158 atoms): 371 to 807 s each on 4 vCPUs (AMD EPYC).", "r²SCAN+rVV10 relaxation of the stack in our DFT code, 16 runs (158 atoms): 86 to 162 s each on 16 vCPUs (AMD EPYC)."]}